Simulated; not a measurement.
{"formula": "Li8ReO6", "space_group": "R-3", "property": "band gap", "method": {"name": "HSE06, without phonons or spin–orbit coupling", "program": "dft", "known_error": "In our one test on a magnet of a 4d or 5d metal HSE06's gap was about 2 eV wider than the measured one, and in 44 magnetic insulators of 3d metals it missed by 0.7 eV on average."}, "notes": ["Whether the gap is direct is judged in the zone of the magnetic cell, which is twice as large as the crystal's primitive cell and folds its bands.", "Excitations within a partly filled d shell can absorb light far below this gap.", "Spin–orbit coupling, which is left out, may change this gap.", "The remaining notes are on the crystal's structure and ground state.", "The magnetic orders were compared without spin–orbit coupling, which is strong on Re, and can change which is lowest.", "r²SCAN can choose the wrong magnetic order, or give one to a crystal that really has none."], "values": {"band_gap_eV": 3.18, "gap_type": "direct", "least_direct_gap_eV": 3.18, "band_gap_with_spin_orbit_eV": null}, "structure": {"cell": {"a": 5.388, "c": 15.111}, "sites": [["Li", "6c", 0, 0, 0.3421], ["Li", "18f", 0.0167, 0.3706, 0.8808], ["Re", "3a", 0, 0, 0], ["O", "18f", 0.0106, 0.315, 0.0803]], "relaxed_in": "r²SCAN", "starting_structure": "a calculated one from the Open Quantum Materials Database"}, "ground_state": {"method": "r²SCAN", "program": "dft", "energy_above_hull_meV_per_atom": 50, "band_gap_eV": 1.94, "band_gap_with_spin_orbit_eV": 1.75, "magnetic_order": "antiferromagnetic"}, "notes_on_the_results": {"notes": ["HSE06 with spin–orbit coupling isn't set up here for magnets. The change that the coupling makes in r²SCAN would leave a gap of 2.99 eV, but what it does to this partly filled shell there needn't hold in HSE06."]}, "run_times": {"this_property": ["HSE06 single point with band energies (30 atoms, 36 k-points, bands at 7 k-points, spin-polarised): 92 s on 16 vCPUs (Intel Xeon)."]}}